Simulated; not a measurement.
{"formula": "InAl3As4", "space_group": "P-43m", "property": "elastic stiffness", "method": {"name": "r²SCAN, from the stresses under strains of about 1% with the atoms relaxed, at 0 K", "program": "dft", "known_error": "In our tests of r²SCAN on semiconductors and insulators without moments, the bulk modulus was typically 6% from the measured one (167 crystals), and the shear modulus 4%, mostly too high (57)."}, "notes": ["The constants are the independent ones, in Voigt's notation.", "The first three moduli are a polycrystal's, as Hill's means of Reuss's and Voigt's bounds, and they give the sound speeds and the Debye temperature. The hydrostatic bulk modulus is a single crystal's, in the limit of zero pressure. The minimum conductivity is Cahill's estimate of what vibrations alone would carry in the same solid fully disordered, at high temperature, and isn't the crystal's.", "An elastically stable crystal can still have unstable vibrations.", "The remaining notes are on the crystal's structure and ground state.", "The gap in r²SCAN is typically 20 to 30% too narrow, by our tests."], "structure": {"cell": {"a": 5.78}, "sites": [["In", "1a", 0, 0, 0], ["Al", "3c", 0, 0.5, 0.5], ["As", "4e", 0.2606, 0.2606, 0.2606]], "relaxed_in": "r²SCAN", "starting_structure": "an ordered model of a disordered alloy, made by putting other elements into a structure from the Materials Project or the Crystallography Open Database and relaxing it with the learned potential PET-OMat"}, "values": {"bulk_modulus_GPa": 71.0, "shear_modulus_GPa": 40.0, "young_modulus_GPa": 101, "poisson_ratio": 0.26, "elastically_stable": true, "elastic_constants_GPa": {"C11": 107, "C12": 53.0, "C44": 51.8}, "density_g_per_cm3": 4.26, "hydrostatic_bulk_modulus_GPa": 71.0, "bulk_modulus_bounds_GPa": [71.0, 71.0], "shear_modulus_bounds_GPa": [38.0, 41.9], "universal_anisotropy_index": 0.51, "bulk_over_shear_modulus": 1.78, "young_moduli_along_x_y_z_GPa": [72.1, 72.1, 72.1], "linear_compressibilities_along_x_y_z_per_TPa": [4.69, 4.69, 4.69], "longitudinal_sound_speed_km_per_s": 5.4, "transverse_sound_speed_km_per_s": 3.06, "mean_sound_speed_km_per_s": 3.41, "debye_temperature_K": 351, "minimum_lattice_thermal_conductivity_W_per_m_K": 0.77}, "ground_state": {"method": "r²SCAN", "program": "dft", "energy_above_hull_meV_per_atom": 11, "magnetic_order": "none"}, "run_times": {"this_property": ["r²SCAN relaxation in a fixed cell for the elastic constants, 2 runs (8 atoms, 5×5×5 k-mesh, 4 steps): 23 s each on 4 vCPUs (AMD EPYC)."]}}